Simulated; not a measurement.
{"formula": "TiW3(PO4)6", "space_group": "P1", "property": "electric field gradients and quadrupole couplings", "method": {"name": "r²SCAN+U (U = 1.4 eV on Ti and 3 eV on W)", "program": "dft", "known_error": "In our tests on 74 crystals, none a known magnet or with a U, 83 quadrupole couplings lay typically 10% from the measured ones, but small ones can be far off, and in four salts with nearly degenerate d orbitals Fe's Mössbauer splittings were mostly 1.6 to 3 times too large."}, "notes": ["The gradients are for atoms at rest. Vzz is the tensor's principal value of largest size. A coupling is the size of eQVzz/h, for the isotope's tabulated quadrupole moment Q (Stone, IAEA, INDC(NDS)-0833, 2021). A site's number counts its element's sites in the structure's order.", "Spin–orbit coupling is left out, which can move the gradients at and beside W. In our tests it moved some heavy elements' by next to nothing, and Bi's in Bi₂Se₃ by over half.", "We haven't compared a gradient at W1, W2 and W3 with measurement, so the known error doesn't cover it.", "The gradients are those of the magnetic state, whose order, uneven filling of the orbitals or slight distortion can give a site a gradient or an asymmetry that the structure's symmetry forbids. Where it makes a site's atoms differ, the largest is given. An NQR line leaves out the hyperfine field of that order, which would split it.", "The remaining notes are on the crystal's structure and ground state.", "The gap in r²SCAN+U may be too narrow, but a U on Mo or W can also open a gap in a crystal that is really a metal.", "The magnetic orders were compared without spin–orbit coupling, which is strong on W, and can change which is lowest.", "r²SCAN+U can choose the wrong magnetic order, or give one to a crystal that really has none.", "With a U, an order of the d orbitals can distort a crystal far more than it really does."], "caution": "Some of these results are doubtful; see the notes after them.", "structure": {"cell": {"a": 8.54, "b": 8.574, "c": 8.857, "alpha": 118.51, "beta": 90.44, "gamma": 119.69}, "sites": [["Ti", "1a", 0, 0, 0], ["W", "1a", 0.2128, 0.4219, 0.6447], ["W", "1a", 0.5074, 0.0092, 0.5087], ["W", "1a", 0.7188, 0.4277, 0.151], ["P", "1a", 0.1104, 0.4896, 0.3178], ["P", "1a", 0.3202, 0.2093, 0.8232], ["P", "1a", 0.3946, 0.2199, 0.3257], ["P", "1a", 0.6117, 0.933, 0.832], ["P", "1a", 0.8344, 0.9327, 0.328], ["P", "1a", 0.89, 0.5033, 0.8224], ["O", "1a", 0.0148, 0.1061, 0.4963], ["O", "1a", 0.0511, 0.4642, 0.7788], ["O", "1a", 0.0571, 0.2874, 0.1406], ["O", "1a", 0.102, 0.4579, 0.4744], ["O", "1a", 0.1364, 0.0815, 0.8496], ["O", "1a", 0.2381, 0.1082, 0.1578], ["O", "1a", 0.2975, 0.6806, 0.3525], ["O", "1a", 0.3309, 0.3863, 0.8093], ["O", "1a", 0.3398, 0.0552, 0.6567], ["O", "1a", 0.3646, 0.3676, 0.4957], ["O", "1a", 0.3937, 0.054, 0.3478], ["O", "1a", 0.417, 0.7343, 0.7857], ["O", "1a", 0.4916, 0.3317, 0.9926], ["O", "1a", 0.5854, 0.3718, 0.3185], ["O", "1a", 0.6169, 0.9782, 0.6843], ["O", "1a", 0.644, 0.1241, 0.0131], ["O", "1a", 0.675, 0.9641, 0.3637], ["O", "1a", 0.7129, 0.336, 0.6593], ["O", "1a", 0.7647, 0.8946, 0.8492], ["O", "1a", 0.7731, 0.717, 0.2995], ["O", "1a", 0.8615, 0.4917, 0.9874], ["O", "1a", 0.8728, 0.934, 0.1619], ["O", "1a", 0.9472, 0.5214, 0.297], ["O", "1a", 0.9643, 0.7245, 0.8633]], "relaxed_in": "r²SCAN+U (U = 1.4 eV on Ti and 3 eV on W)", "starting_structure": "a calculated one from the Materials Project"}, "values": {"sites": {"Ti": {"Vzz_1e21_V_per_m2": 0.68, "asymmetry": 0.89, "Vzz_axis": "at 65° to its shortest bond (to O)", "isotope": "49Ti", "quadrupole_coupling_size_MHz": 4.03, "highest_NQR_line_MHz": 0.791}, "W1": {"Vzz_1e21_V_per_m2": 15.4, "asymmetry": 0.22}, "W2": {"Vzz_1e21_V_per_m2": -24.1, "asymmetry": 0.12}, "W3": {"Vzz_1e21_V_per_m2": 16.7, "asymmetry": 0.5}, "P1": {"Vzz_1e21_V_per_m2": -3.26, "asymmetry": 0.94}, "P2": {"Vzz_1e21_V_per_m2": 2.82, "asymmetry": 0.85}, "P3": {"Vzz_1e21_V_per_m2": 2.63, "asymmetry": 0.79}, "P4": {"Vzz_1e21_V_per_m2": -1.26, "asymmetry": 0.62}, "P5": {"Vzz_1e21_V_per_m2": -1.15, "asymmetry": 0.73}, "P6": {"Vzz_1e21_V_per_m2": 3.31, "asymmetry": 0.86}, "O1": {"Vzz_1e21_V_per_m2": 10.6, "asymmetry": 0.02, "isotope": "17O", "quadrupole_coupling_size_MHz": 6.59, "highest_NQR_line_MHz": 1.98}, "O2": {"Vzz_1e21_V_per_m2": 9.74, "asymmetry": 0.08, "isotope": "17O", "quadrupole_coupling_size_MHz": 6.03, "highest_NQR_line_MHz": 1.81}, "O3": {"Vzz_1e21_V_per_m2": 9.72, "asymmetry": 0.16, "isotope": "17O", "quadrupole_coupling_size_MHz": 6.02, "highest_NQR_line_MHz": 1.8}, "O4": {"Vzz_1e21_V_per_m2": 11.0, "asymmetry": 0.35, "isotope": "17O", "quadrupole_coupling_size_MHz": 6.83, "highest_NQR_line_MHz": 2.0}, "O5": {"Vzz_1e21_V_per_m2": 9.69, "asymmetry": 0.18, "isotope": "17O", "quadrupole_coupling_size_MHz": 6.0, "highest_NQR_line_MHz": 1.79}, "O6": {"Vzz_1e21_V_per_m2": 9.86, "asymmetry": 0.14, "isotope": "17O", "quadrupole_coupling_size_MHz": 6.11, "highest_NQR_line_MHz": 1.82}, "O7": {"Vzz_1e21_V_per_m2": 10.7, "asymmetry": 0.09, "isotope": "17O", "quadrupole_coupling_size_MHz": 6.64, "highest_NQR_line_MHz": 1.99}, "O8": {"Vzz_1e21_V_per_m2": 10.5, "asymmetry": 0.1, "isotope": "17O", "quadrupole_coupling_size_MHz": 6.51, "highest_NQR_line_MHz": 1.95}, "O9": {"Vzz_1e21_V_per_m2": 10.4, "asymmetry": 0.1, "isotope": "17O", "quadrupole_coupling_size_MHz": 6.46, "highest_NQR_line_MHz": 1.93}, "O10": {"Vzz_1e21_V_per_m2": 10.2, "asymmetry": 0.05, "isotope": "17O", "quadrupole_coupling_size_MHz": 6.3, "highest_NQR_line_MHz": 1.89}, "O11": {"Vzz_1e21_V_per_m2": 10.4, "asymmetry": 0.16, "isotope": "17O", "quadrupole_coupling_size_MHz": 6.42, "highest_NQR_line_MHz": 1.92}, "O12": {"Vzz_1e21_V_per_m2": 11.2, "asymmetry": 0.36, "isotope": "17O", "quadrupole_coupling_size_MHz": 6.94, "highest_NQR_line_MHz": 2.03}, "O13": {"Vzz_1e21_V_per_m2": 10.3, "asymmetry": 0.11, "isotope": "17O", "quadrupole_coupling_size_MHz": 6.38, "highest_NQR_line_MHz": 1.91}, "O14": {"Vzz_1e21_V_per_m2": 10.7, "asymmetry": 0.31, "isotope": "17O", "quadrupole_coupling_size_MHz": 6.64, "highest_NQR_line_MHz": 1.96}, "O15": {"Vzz_1e21_V_per_m2": 10.7, "asymmetry": 0.27, "isotope": "17O", "quadrupole_coupling_size_MHz": 6.64, "highest_NQR_line_MHz": 1.97}, "O16": {"Vzz_1e21_V_per_m2": 10.9, "asymmetry": 0.12, "isotope": "17O", "quadrupole_coupling_size_MHz": 6.73, "highest_NQR_line_MHz": 2.01}, "O17": {"Vzz_1e21_V_per_m2": 10.8, "asymmetry": 0.32, "isotope": "17O", "quadrupole_coupling_size_MHz": 6.66, "highest_NQR_line_MHz": 1.96}, "O18": {"Vzz_1e21_V_per_m2": 10.2, "asymmetry": 0.14, "isotope": "17O", "quadrupole_coupling_size_MHz": 6.31, "highest_NQR_line_MHz": 1.89}, "O19": {"Vzz_1e21_V_per_m2": 9.53, "asymmetry": 0.15, "isotope": "17O", "quadrupole_coupling_size_MHz": 5.9, "highest_NQR_line_MHz": 1.76}, "O20": {"Vzz_1e21_V_per_m2": 10.8, "asymmetry": 0.17, "isotope": "17O", "quadrupole_coupling_size_MHz": 6.68, "highest_NQR_line_MHz": 1.99}, "O21": {"Vzz_1e21_V_per_m2": 11.3, "asymmetry": 0.22, "isotope": "17O", "quadrupole_coupling_size_MHz": 7.01, "highest_NQR_line_MHz": 2.08}, "O22": {"Vzz_1e21_V_per_m2": 9.92, "asymmetry": 0.08, "isotope": "17O", "quadrupole_coupling_size_MHz": 6.14, "highest_NQR_line_MHz": 1.84}, "O23": {"Vzz_1e21_V_per_m2": 9.51, "asymmetry": 0.04, "isotope": "17O", "quadrupole_coupling_size_MHz": 5.88, "highest_NQR_line_MHz": 1.76}, "O24": {"Vzz_1e21_V_per_m2": 9.66, "asymmetry": 0.14, "isotope": "17O", "quadrupole_coupling_size_MHz": 5.98, "highest_NQR_line_MHz": 1.79}}}, "ground_state": {"method": "r²SCAN+U", "program": "dft", "energy_above_hull_meV_per_atom": 5, "magnetic_order": "antiferromagnetic"}, "notes_on_the_results": {"notes": ["Where the asymmetry is near 1, Vzz's sign and axis say little.", "The remaining notes are on the crystal's structure and ground state.", "The crystal's relaxation began in space group R3 with 34 atoms in the primitive cell, and didn't keep that symmetry.", "The electrons with a U may settle in several states, and this is the lowest that a search found in this cell."]}, "run_times": {"this_property": ["r²SCAN+U single point with electric field gradients (68 atoms, 60 k-points, spin-polarised): 17 min on 16 vCPUs (AMD EPYC)."]}}